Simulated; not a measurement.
{"formula": "Ag3In(PO4)2", "space_group": "C2/m", "property": "surface energy and band edges", "of": {"face": "(1 1 1)", "terminations": ["Ag, with O at 0.12 Å beneath it as cut", "O, with Ag at 0.53 Å, O at 1.07 Å and PO at 1.27 Å beneath it as cut"]}, "method": {"name": "r²SCAN on a slab", "program": "dft"}, "notes": ["The cut breaks 4.4 In–O (2.15 Å) and 2.2 Ag–O (2.20 Å) bonds per nm², besides 17.5 Ag–O (2.73 to 2.99 Å) contacts, for the two new faces together.", "The slab's two sides differ, so its energy and stress are their means, and any pair of numbers is in the order of the terminations.", "The slab is bare and stoichiometric. A learned potential (PET-OMat) chose its cut.", "The remaining notes are on the crystal's structure and ground state.", "r²SCAN puts Cu's and Ag's filled d levels too high, so such a compound's gap is typically 0.8 to 1.5 eV too narrow, and can close."], "caution": "Some of these results are doubtful; see the notes after them.", "structure": {"cell": {"a": 8.731, "b": 5.52, "c": 7.36, "beta": 94.56}, "sites": [["Ag", "2a", 0, 0, 0], ["Ag", "4i", 0.338, 0, 0.83], ["In", "2c", 0, 0, 0.5], ["P", "4i", 0.3385, 0, 0.2926], ["O", "4i", 0.2383, 0, 0.4528], ["O", "4i", 0.2415, 0, 0.1089], ["O", "8j", 0.0545, 0.274, 0.7032]], "relaxed_in": "r²SCAN", "starting_structure": "a calculated one from the Materials Project", "slab": {"atoms": 70, "thickness_A": 19.3, "surface_cell": {"a": 5.16, "b": 9.2, "gamma": 74.5}}}, "values": {"mean_surface_energy_J_per_m2": null, "ionisation_energy_eV": null, "electron_affinity_eV": null}, "ground_state": {"method": "r²SCAN", "program": "dft", "energy_above_hull_meV_per_atom": 5, "magnetic_order": "none"}, "notes_on_the_results": {"notes": ["As cut, the slab has an electric field inside, from a polar cut or from charge that passes between its sides, and it wasn't relaxed. Another termination of this face needn't have one. Such a field tilts a slab's levels, and makes its energy depend on its thickness. So its figures are unreliable, and none is given as a value."], "on_the_method": {"known_error": "None applies, since it gives no value."}}, "run_times": {"this_property": ["The learned potential PET-OMat, first guess at the structure, which DFT may not use (14 atoms): 13 s on 4 vCPUs (AMD EPYC).", "The learned potential PET-OMat, screening and relaxations of candidate slabs, 3 runs (at most 128 atoms): from 3.7 min (1 face) to 15 min (14 faces) on 16 vCPUs (Intel Xeon), summing to 23 min.", "r²SCAN single point, 16 runs: from 9 s (28 atoms, 36 k-points) to 3.5 min (70 atoms, 66 k-points, cell with vacuum) on 16 vCPUs (AMD EPYC), summing to 12 min.", "r²SCAN single point, 3 runs (14 atoms): from 11 s (72 k-points) to 14 s (84 k-points) on 4 vCPUs (AMD EPYC), summing to 37 s.", "r²SCAN relaxation in a fixed cell, 9 runs (cell with vacuum): from 27 s (42 atoms, 12 k-points, 6 steps) to 2.2 min (140 atoms, 4 k-points, 10 steps) on 16 vCPUs (AMD EPYC), summing to 11 min.", "r²SCAN single point with band energies, 4 runs (cell with vacuum): from 53 s (70 atoms, 12 k-points, bands at 29 k-points) to 2.9 min (140 atoms, 8 k-points, bands at 22 k-points) on 16 vCPUs (AMD EPYC), summing to 6.7 min.", "r²SCAN single point with band energies, 2 runs (14 atoms, 48 k-points, bands at 1 k-point): 8 to 9 s each on 4 vCPUs (AMD EPYC).", "HSE06 single point with band energies (14 atoms, 48 k-points, bands at 1 k-point): 12 s on 16 vCPUs (AMD EPYC).", "HSE06 single point, 2 runs (cell with vacuum): 65 s (42 atoms, 6 k-points) and 66 s (56 atoms, 3 k-points) on 16 vCPUs (AMD EPYC).", "Together these used 15 vCPU-hours.", "These runs were for 6 cuts of its faces together."]}}